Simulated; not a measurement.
{"formula": "Sc5Si2Bi2", "space_group": "Cmce", "property": "Bader charges", "method": {"name": "r²SCAN, with Bader's analysis of the density", "program": "our DFT code", "known_error": "In our tests on over 100 crystals, our DFT code's and VASP's mean charges of an element differed by 0.01 e in the median, and by about 0.3 e at most, in perchlorates, where our DFT code's match a calculation with all the electrons."}, "notes": ["Sites are numbered by element in the order of the structure's list, and are given only where an element's atoms differ by 0.05 e or more.", "A Bader charge is not an oxidation state: in a salt it's usually smaller, and in an alloy it also counts how the atoms share the space.", "Our own script averages the atoms' charges, and gives any maximum of the density on a bond between two like atoms of a non-metal or metalloid to those atoms.", "Electrons between the atoms, as in an electride, count as an atom's unless the density has a maximum there.", "The values leave out spin–orbit coupling."], "structure": {"cell": {"a": 14.485, "b": 7.436, "c": 7.45}, "sites": [["Sc", "4a", 0, 0, 0], ["Sc", "16g", 0.1197, 0.1632, 0.3354], ["Si", "8f", 0, 0.1334, 0.6315], ["Bi", "8d", 0.2071, 0, 0]], "relaxed_in": "r²SCAN", "starting_structure": "a calculated one from the Alexandria database"}, "values": {"mean_charges_e": {"Sc": 1.47, "Si": -2.06, "Bi": -1.63}, "charges_of_unlike_sites_e": {"Sc1": 1.43, "Sc2": 1.48}, "mean_basin_volumes_Å3": {"Sc": 12.4, "Si": 29.2, "Bi": 40.1}}, "ground_state": {"method": "r²SCAN", "program": "our DFT code", "energy_above_hull_meV_per_atom": 0, "magnetic_order": "none"}, "run_times": {"this_property": ["Our DFT code, r²SCAN single point with Bader charges (18 atoms, 300 k-points): 25 s on 16 vCPUs (Intel Xeon)."]}}